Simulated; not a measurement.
{"formula": "CuIr2Te4", "space_group": "Fd-3m", "property": "relaxed structure and formation energy", "method": {"name": "r²SCAN", "program": "dft", "known_error": "On compounds other than oxides and halides in our tests, it missed measured formation enthalpies by 0.06 eV per atom and volumes by 1.6% on average. Its competing phases and elements may have used any of our builds. Put on one zero, their energies agreed within 0.13 meV per atom in nine of ten, but about one magnetic run in fifty ended in another state."}, "notes": ["A learned potential took the relaxation's first steps, and DFT finished it. No distortion of lower symmetry was looked for, except any that an order of spins or orbitals brings, so the crystal may be unstable against one.", "The values with spin–orbit coupling rest on a further run, with no atom moved. All the others leave it out.", "The hull is built from a list of measured and predicted phases of these elements, in the same method. Most of those were relaxed by a learned potential and then loosely by DFT, which in a few left the potential's cell as it was.", "In our tests the cohesive energies of 22 transition metals missed by 0.4 eV per atom on average, and a compound carries its elements' errors in proportion.", "The states at the Fermi level are averaged over about 0.1 eV.", "The formation energy is relative to fcc Cu, fcc Ir and trigonal Te.", "Our list of phases has no other structure of this formula, so none was compared."], "caution": "Some of these results are doubtful; see the notes after them.", "structure": {"origin_choice": 2, "cell": {"a": 11.063}, "sites": [["Cu", "8a", 0.125, 0.125, 0.125], ["Ir", "16d", 0.5, 0.5, 0.5], ["Te", "32e", 0.2602, 0.2602, 0.2602]], "relaxed_in": "r²SCAN", "before_relaxation": {"source": "a calculated one from the Open Quantum Materials Database", "space_group": "Fd-3m", "origin_choice": 2, "cell": {"a": 11.133}, "sites": [["Cu", "8a", 0.125, 0.125, 0.125], ["Ir", "16d", 0.5, 0.5, 0.5], ["Te", "32e", 0.2606, 0.2606, 0.2606]]}}, "values": {"formation_energy_eV_per_atom": -0.29, "energy_above_hull_meV_per_atom": 7, "cohesive_energy_eV_per_atom": 4.18, "band_gap_eV": 0.0, "states_at_fermi_level_per_eV_per_atom": 0.59, "unenhanced_sommerfeld_coefficient_mJ_per_K2_per_mol_of_atoms": 1.39, "density_g_per_cm3": 9.4, "volume_Å3_per_atom": 24.18, "magnetic_order": "none", "formation_energy_with_spin_orbit_eV_per_atom": -0.287, "band_gap_with_spin_orbit_eV": 0.0, "states_at_fermi_level_with_spin_orbit_per_eV_per_atom": 0.34, "dimensions_of_bonding": 3, "is_polar": false, "nearest_neighbours_Å": {"Cu–Te": 2.59, "Ir–Te": 2.66}, "neighbours": {"Cu": "4 Te at 2.59 Å [CuTe₄ tetrahedron]", "Ir": "6 Te at 2.66 Å [IrTe₆ octahedron, angles 85 to 95°]", "Te": "1 Cu at 2.59 Å and 3 Ir at 2.66 Å"}, "shortest_distances_of_other_pairs_Å": {"Ir–Ir": 3.91}, "lowest_mixture_of_other_formulas": [{"formula": "IrTe2", "space_group": "Pnma", "share_of_atoms": 0.857, "formation_energy_eV_per_atom": -0.346, "structure_is_from": "the Materials Project"}, {"formula": "Cu", "share_of_atoms": 0.143}], "energy_above_that_mixture_meV_per_atom": 7}, "notes_on_the_results": {"notes": ["Through its 4 Te, Cu shares corners with 12 Ir. Through its 6 Te, Ir shares edges with 6 Ir, and corners with 6 Cu.", "The IrTe₂ in the mixture lies 37 meV per atom below a measured form, which is in space group P-3m1 (COD 9009106).", "The relaxed crystal is itself among the listed phases, one built by analogy with a form of CuIr₂S₄.", "No lower state came from starting with parallel or opposed spins. The first, coarse run had moments, which died in the relaxation.", "Spin–orbit coupling's change in the states at the Fermi level is so large that it may come from a sharp peak in the density of states, and is then unreliable."]}, "run_times": {"relaxation_and_ground_state": ["The learned potential PET-MAD, first guess at the structure, which DFT may not use (14 atoms): 13 s on 4 vCPUs (AMD EPYC).", "r²SCAN single point, 7 runs (14 atoms): from 8 s (5×5×5 k-mesh, light settings) to 17 s (7×7×7 k-mesh) on 4 vCPUs (AMD EPYC), summing to 95 s.", "r²SCAN single point, 3 runs (spin-polarised, light settings): from 12 s (14 atoms, 5×5×5 k-mesh) to 31 s (28 atoms, 64 k-points) on 16 vCPUs (AMD EPYC), summing to 64 s.", "r²SCAN relaxation, 2 runs (14 atoms, 5×5×5 k-mesh, spin-polarised, 4 steps): 10 s each on 16 vCPUs (AMD EPYC).", "r²SCAN single point with band energies (14 atoms, 5×5×5 k-mesh, bands at 47 k-points): 10 s on 16 vCPUs (AMD EPYC).", "r²SCAN single point with density of states (14 atoms, 4×4×4 k-mesh, 8×8×8 k-mesh for the density of states): 16 s on 4 vCPUs (AMD EPYC).", "r²SCAN+SOC single point with density of states (14 atoms, 4×4×4 k-mesh, 8×8×8 k-mesh for the density of states): 36 s on 16 vCPUs (Intel Xeon).", "Together these used 43 vCPU-minutes."]}}